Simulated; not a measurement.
{"formula": "PdZrTe2", "space_group": "P3m1", "property": "one free layer's structure and bands, and the energy to peel it off the crystal", "method": {"name": "r²SCAN+rVV10, with HSE06 for the gap that is marked so", "program": "dft", "known_error": "In our tests its exfoliation energies lay within the wide scatter of measurements for three crystals and 35% under the one measurement for a fourth, the gaps of 11 monolayers were on average a fifth narrower than tunnelling spectra give on a substrate (which itself narrows them), and the ionisation energies of three dichalcogenides were within 0.15 eV of the usual values on a substrate, so that with the narrow gaps their affinities came out 0.4 to 0.6 eV too large, while wide-gap BN's ionisation energy was 1.5 eV too small. Those tests were all without HSE06."}, "notes": ["A layer's two faces differ, and the crystal's layers all point one way, so the free layer's energy includes that of the field across it, which the crystal lacks.", "The layer is polar, so its ionisation energies and affinities are for its lower face and then its upper one, by the heights in its structure.", "The layer's other figures leave out spin–orbit coupling.", "The shortest contact between the crystal's layers is Te–Te.", "The layer was relaxed with about 14 Å of vacuum between its images, keeping its symmetry, and wasn't tested for distortions or unstable vibrations. Its cell is converged to about 0.3% by its stress, with any steps made between relaxations in fixed cells.", "The space group and the ground state are the bulk crystal's, as are the sizes of the errors in the later notes, though their warnings about the method hold for the layer too.", "The remaining notes are on the crystal's structure and ground state.", "Without spin–orbit coupling, a narrow gap in r²SCAN+rVV10 of a compound of Sb, Te, Hg or Tl can be too wide as well as too narrow."], "caution": "Some of these results are doubtful; see the notes after them.", "values": {"exfoliation_energy_meV_per_Å2": 20.2, "exfoliation_energy_meV_per_atom": 80, "layer_band_gap_eV": 0.83, "layer_gap_is_direct": false, "layer_least_direct_gap_eV": 1.23, "layer_valence_top_at": "Γ", "layer_conduction_bottom_at": "M", "layer_band_gap_hse06_eV": 1.09, "layer_band_gap_with_spin_orbit_eV": 0.66, "layer_ionisation_energy_eV": [4.86, 5.3], "layer_electron_affinity_eV": [4.03, 4.47], "layer_step_in_vacuum_level_eV": 0.43, "layer_magnetic_order": "none", "layer_thickness_between_outermost_nuclei_Å": 3.8, "layer_strain_when_freed_percent": 0.0, "layer_spacing_in_the_crystal_Å": 7.01, "shortest_contact_between_layers_Å": 4.06}, "structure": {"free_layer": {"layer_group_in_its_standard_setting": "p3m1", "cell": {"a": 4.295, "b": 4.295, "gamma": 120.0}, "columns": ["element", "x", "y", "height_Å"], "atoms": [["Pd", 0.6667, 0.3333, 0.809], ["Zr", 0.0, 0.0, -0.266], ["Te", 0.6667, 0.3333, -1.898], ["Te", 0.3333, 0.6667, 1.898]], "relaxed_in": "r²SCAN+rVV10"}, "bulk_crystal": {"cell": {"a": 4.295, "c": 7.012}, "sites": [["Pd", "1a", 0, 0, 0], ["Zr", "1b", "1/3", "2/3", 0.1533], ["Te", "1a", 0, 0, 0.3862], ["Te", "1c", "2/3", "1/3", 0.8443]], "relaxed_in": "r²SCAN+rVV10", "starting_structure": "a guess, made by putting other elements into another crystal's structure, and relaxing or resizing it with learned potentials"}}, "ground_state": {"method": "r²SCAN+rVV10", "program": "dft", "energy_above_hull_meV_per_atom": 0, "magnetic_order": "none"}, "notes_on_the_results": {"notes": ["Where the edges lie is less sure than the gap, since other valleys may come close.", "In HSE06, by the DFT code, at the same positions and without spin–orbit coupling or a dipole correction, the layer's gap is 1.09 eV, indirect by 0.49 eV. The crystal's gap in HSE06 is 0.53 eV.", "In the DFT code's r²SCAN+rVV10, with no dipole correction, the layer's gap is 0.66 eV with spin–orbit coupling and 0.83 eV without.", "The remaining notes are on the crystal's structure and ground state.", "The crystal's relaxation began in space group Cm with 4 atoms in the primitive cell, and ended within 0.03 Å of the higher symmetry of space group P3m1.", "Learned potentials relaxed some other structures of this formula and put them higher, and DFT didn't calculate them, so one may still be lower."]}, "run_times": {"this_property": ["r²SCAN+rVV10 single point, 8 runs (4 atoms): from 7 s (49 k-points, cell with vacuum) to 26 s (294 k-points) on 4 vCPUs (AMD EPYC), summing to 2.1 min.", "r²SCAN+rVV10 relaxation in a fixed cell (4 atoms, 49 k-points, cell with vacuum, 4 steps): 11 s on 4 vCPUs (AMD EPYC).", "r²SCAN+rVV10 single point with band energies, 4 runs (4 atoms, 49 k-points, cell with vacuum): from 13 s (bands at 30 k-points) to 21 s (bands at 72 k-points) on 4 vCPUs (AMD EPYC), summing to 66 s.", "HSE06 single point with band energies, 2 runs (4 atoms): 21 s (98 k-points, bands at 1 k-point, cell with vacuum) and 24 s (147 k-points, bands at 2 k-points) on 16 vCPUs (AMD EPYC).", "HSE06 single point, 2 runs (4 atoms): 14 s (147 k-points) and 16 s (98 k-points, cell with vacuum) on 16 vCPUs (AMD EPYC).", "r²SCAN+rVV10+SOC single point with band energies, 2 runs (4 atoms, 72 k-points, cell with vacuum): 6 s (with a search for the band edges over many further k-points) and 14 s (bands at 10 k-points) on 16 vCPUs (AMD EPYC).", "Together these used 39 vCPU-minutes."]}}